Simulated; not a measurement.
{"formula": "LiZnPS4", "space_group": "I-4", "property": "Bader charges", "method": {"name": "r²SCAN, with Bader's analysis of the density", "program": "our DFT code", "known_error": "In our tests on over 100 crystals, our DFT code's and VASP's mean charges of an element differed by 0.01 e in the median, and by about 0.3 e at most, in perchlorates, where our DFT code's match a calculation with all the electrons."}, "notes": ["A Bader charge is not an oxidation state: in a salt it's usually smaller, and in an alloy it also counts how the atoms share the space.", "Our own script averages the atoms' charges, and gives any maximum of the density on a bond between two like atoms of a non-metal or metalloid to those atoms.", "The remaining notes are on the crystal's structure and ground state.", "The gap in r²SCAN is typically 20 to 30% too narrow, by our tests."], "values": {"mean_charges_e": {"Li": 0.89, "Zn": 0.98, "P": 1.58, "S": -0.86}, "mean_basin_volumes_Å3": {"Li": 3.7, "Zn": 13.2, "P": 10.4, "S": 30.5}}, "structure": {"cell": {"a": 5.772, "c": 8.973}, "sites": [["Li", "2a", 0, 0, 0], ["Zn", "2b", 0, 0, 0.5], ["P", "2c", 0, 0.5, 0.25], ["S", "8g", 0.2095, 0.2764, 0.3659]], "relaxed_in": "r²SCAN", "starting_structure": "a measured one from the Crystallography Open Database"}, "ground_state": {"method": "r²SCAN", "program": "our DFT code", "energy_above_hull_meV_per_atom": 0, "magnetic_order": "none"}, "run_times": {"this_property": ["Our DFT code, r²SCAN single point with Bader charges (7 atoms, 245 k-points): 10 s on 4 vCPUs (AMD EPYC)."]}}